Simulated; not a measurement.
{"material": "amorphous SiO₂/largely crystalline HfO₂ with an oxide layer of 75% P and 25% Nb", "family": "dipole layers between amorphous silica and largely crystalline hafnia", "design": {"dopant": "Nb", "codopant": "P", "share": 75}, "added_cations_1e14_per_cm2": {"Nb": 1.81, "P": 5.44}, "method": "Learned potentials made this structure. NEP89 quenched the two films, and PET-MAD relaxed them, and then, with every mass set to 25 u, melted the middle of the stack at 5000 K, held it at 3200 K for 4.5 ps, cooled it to 1400 K in 9 ps and then to 100 K, and relaxed it. r²SCAN at 500 eV (PAW, Γ point, dipole correction) then relaxed it for up to 12 steps, towards 0.12 eV/Å. Atoms tagged 0 stayed where the potentials put them, and those tagged 2 moved as one body. The undoped stacks' and crystalline oxides' values were calculated beforehand in the DFT code, with the same PAW files. A threshold shift is the vacuum step of a blank, which is the same stack with a layer of HfO₂, less this stack's. Each film's order is measured by the strongest Bragg peak of its outermost 12 cations, which is 1 in a perfect crystal. With only that many atoms, even a glass has a sizeable peak by chance. They are mostly atoms that are held during the melt, so either film can be less ordered nearer the layer. A cell counts only if a chain of bonds to oxygen joins the silica to the hafnia. By our own rule, a bond is within 1.25 times the sum of two covalent radii, or 3.1 Å for Ag, Cd, Hg, Tl, Pb, Bi and Po. This test wasn't applied to the blank's cells, or to those of the check against measurements. In trials with P alone, no chain of bonds joined the silica to the hafnia in 3 of 16 cells. The shift of such a cell is that of two separate faces with the oxide between them, and not of a bonded gate stack.", "check_against_measurements": "This method missed its check: for six elements, differences between mean shifts were 0.32 V off, where 0.25 was allowed and predicting no change gives 0.44. That supports a large change's direction, and not its size. The other quantities are unchecked. No measured shift was compared for Nb. No measured shift was compared for P.", "limits": "There is no silicon channel, gate metal or fixed charge, and the layer was put at the interface by hand. The potentials have no explicit long-range electrostatics. PET-MAD's energies favour large dipoles more than r²SCAN's do, so it probably exaggerates differences between layers. The slab's free faces can set its gap. The melt's height is fixed by an assumed volume for each oxide, which the added thickness mostly repeats.", "zero_of_the_shifts": "The blank only adds HfO₂ to HfO₂, which should shift nothing, yet its vacuum step lies 0.26 ± 0.05 V from that of the stack with no layer, for an unknown cause. So the zero of these shifts is unsure by about that much, and those from the blank were mostly more negative than the measured ones.", "threshold_shift_of_all_cells_V": {"mean": -0.595, "standard_error": 0.086, "cells": 114, "mean_from_the_stack_with_no_layer": -0.318}, "r2SCAN": {"vacuum_step_hafnia_less_silica_eV": -0.062, "slab_gap_eV": 2.383, "highest_filled_state_shares": {"Si": 0.0, "O": 0.95, "Hf": 0.04, "P": 0.0, "Nb": 0.0}, "lowest_empty_state_shares": {"Si": 0.01, "O": 0.3, "Hf": 0.01, "P": 0.02, "Nb": 0.66}, "threshold_shift_V": -2.02, "largest_force_left_eV_per_angstrom": 0.159, "dopants": {"Nb": {"effective_coordination_number": 3.85, "oxygen_bond_angstrom": 1.88, "share_of_its_oxygens_on_Si": 0.11, "share_of_its_oxygens_on_Hf": 0.56}, "P": {"effective_coordination_number": 3.74, "oxygen_bond_angstrom": 1.528, "share_of_its_oxygens_on_Si": 0.14, "share_of_its_oxygens_on_Hf": 0.64}}, "strongest_Bragg_peak_of_the_outermost": {"Hf": 1.0, "Si": 0.5}, "fewest_bonds_to_cut_to_part_the_films": 3, "Si_O_Si_bridges": 46, "oxygens_on_one_Si": 4, "O_O_bonds": 0}, "structure_from_the_learned_potentials": {"cell_angstrom": [10.5, 10.5, 30.0], "elements": "Si Si Si O O Si O Si O O O O O Si O Si O Si O O O Si O O Si O O O O O Si Si Si O Si Si O Si O O O O Si O Si O O O O O Si Si O O O Si Si O O O Si O O Si O O O O O O O O Hf O O O Hf O O O O O O O O O O O Hf Hf O O O O Hf O Hf Hf Hf Hf Hf O O O O Hf O Hf O Hf Hf O O O O Hf O O Hf O Hf Hf Hf O O Hf Hf O Hf Hf O O O O Hf O O O O O O O O O O O O P P O O O Nb O O O Nb O O O O O P O O O P P O O P O", "tags": "1000001001111010101000100000111111001100000110100011111111101111011010001222122122122221111112211121212112121222112111222112211122122121112212211111111111111111111111111111", "positions_angstrom": [[4.429, 6.288, 11.819], [4.351, 6.326, 8.772], [2.448, 8.462, 7.923], [2.838, 4.144, 6.083], [7.627, 9.33, 5.225], [5.653, 1.527, 7.672], [5.126, 0.803, 9.006], [7.677, 0.293, 5.919], [6.146, 0.677, 6.353], [0.366, 4.211, 13.232], [7.576, 1.31, 16.14], [3.902, 6.363, 10.294], [3.782, 7.581, 12.537], [7.079, 5.138, 6.025], [7.706, 9.905, 11.498], [1.261, 4.443, 6.332], [2.35, 4.055, 10.244], [0.442, 7.311, 6.273], [4.456, 9.278, 10.604], [1.574, 8.473, 6.539], [0.241, 3.421, 5.531], [9.214, 2.897, 5.848], [8.654, 5.151, 12.169], [8.537, 1.519, 5.189], [8.112, 7.9, 5.855], [5.745, 7.101, 8.613], [7.882, 7.853, 7.476], [10.353, 6.924, 7.724], [10.35, 3.805, 10.542], [10.145, 10.348, 11.716], [0.108, 7.544, 9.231], [9.046, 10.021, 10.569], [7.642, 6.312, 11.616], [0.541, 6.169, 10.012], [7.291, 6.694, 8.465], [4.309, 4.074, 6.761], [5.654, 9.186, 12.927], [7.253, 9.094, 12.845], [3.362, 9.729, 8.271], [4.557, 2.524, 7.074], [8.149, 4.062, 5.464], [8.451, 0.153, 7.337], [8.473, 1.536, 8.206], [9.511, 8.617, 9.846], [3.927, 10.412, 9.585], [7.405, 5.312, 7.617], [1.437, 8.459, 9.184], [3.285, 7.091, 7.837], [7.002, 2.208, 8.275], [9.685, 7.836, 5.421], [4.247, 9.092, 12.2], [9.701, 3.908, 12.034], [7.887, 6.524, 9.985], [3.714, 4.962, 12.396], [9.295, 2.358, 12.47], [10.299, 1.105, 12.696], [2.719, 1.087, 11.96], [8.937, 0.866, 9.636], [1.295, 1.577, 12.474], [4.376, 4.826, 8.196], [3.508, 3.767, 11.331], [6.036, 6.071, 11.831], [3.528, 2.447, 12.237], [0.93, 4.617, 9.608], [0.984, 4.418, 7.952], [2.814, 0.801, 10.359], [3.238, 10.249, 12.718], [9.368, 2.627, 7.446], [7.453, 9.683, 14.41], [7.318, 6.586, 5.291], [1.026, 5.926, 5.695], [5.529, 4.662, 5.836], [3.157, 9.712, 20.878], [3.819, 6.388, 22.989], [6.306, 1.142, 24.748], [3.819, 9.888, 22.991], [9.335, 3.167, 20.367], [6.349, 6.388, 22.791], [1.102, 6.384, 22.812], [7.772, 4.278, 20.792], [6.306, 4.639, 24.745], [3.507, 1.134, 24.809], [9.649, 1.301, 21.153], [8.746, 8.136, 24.811], [1.061, 4.635, 24.768], [6.306, 8.145, 24.741], [9.076, 2.881, 22.997], [7.608, 4.513, 17.02], [8.758, 9.91, 20.741], [0.422, 7.076, 16.715], [4.658, 8.108, 21.131], [6.5, 8.606, 16.96], [7.001, 0.713, 20.517], [6.348, 9.895, 22.787], [2.358, 6.385, 24.392], [9.32, 10.209, 18.92], [3.954, 6.421, 20.257], [8.67, 2.889, 16.945], [10.194, 1.133, 23.292], [0.686, 10.043, 18.366], [7.599, 9.886, 24.376], [2.237, 7.33, 20.476], [1.103, 9.886, 22.811], [2.293, 3.068, 19.498], [0.146, 0.93, 16.679], [2.358, 2.884, 24.391], [0.608, 8.093, 18.458], [10.191, 4.633, 23.294], [7.322, 8.512, 20.371], [7.599, 6.386, 24.378], [2.358, 9.885, 24.392], [9.076, 9.884, 22.995], [10.012, 8.25, 21.174], [1.554, 10.409, 20.02], [6.351, 2.884, 22.789], [3.894, 2.809, 20.522], [10.47, 4.705, 21.01], [3.925, 1.05, 21.337], [7.599, 2.882, 24.378], [3.506, 8.135, 24.808], [4.937, 4.638, 23.272], [1.656, 3.824, 17.792], [7.472, 6.241, 20.727], [1.103, 2.879, 22.809], [3.822, 2.886, 22.993], [0.307, 6.642, 20.13], [5.815, 8.684, 19.054], [4.454, 4.65, 21.115], [4.936, 8.139, 23.27], [4.939, 1.138, 23.272], [4.376, 9.92, 19.404], [1.062, 8.137, 24.769], [8.745, 4.632, 24.809], [8.921, 7.105, 16.758], [10.192, 8.136, 23.294], [8.937, 6.422, 19.528], [5.957, 6.508, 19.481], [0.13, 5.888, 15.039], [1.063, 1.137, 24.769], [8.749, 1.132, 24.81], [2.628, 10.269, 17.406], [9.076, 6.385, 22.999], [3.505, 4.637, 24.807], [2.596, 6.795, 16.42], [2.142, 0.586, 15.155], [7.462, 3.607, 10.536], [7.924, 7.645, 12.52], [6.263, 2.884, 10.938], [3.181, 0.781, 16.445], [7.839, 2.278, 18.796], [3.411, 5.227, 18.249], [6.134, 1.67, 11.726], [6.539, 10.29, 16.027], [9.501, 3.586, 15.223], [4.027, 7.573, 18.357], [7.179, 6.226, 14.762], [7.214, 6.324, 16.458], [10.198, 3.151, 18.327], [5.395, 2.28, 19.275], [0.755, 5.588, 18.103], [10.276, 0.504, 14.245], [6.46, 0.232, 18.166], [3.782, 6.446, 17.301], [0.568, 9.15, 15.822], [4.619, 0.36, 15.909], [1.389, 3.841, 15.652], [0.243, 4.396, 14.793], [0.638, 0.131, 15.471], [5.094, 6.181, 16.582], [4.958, 3.594, 10.488], [6.637, 1.383, 19.218], [3.101, 2.21, 16.891]]}, "structure_after_r2SCAN": {"cell_angstrom": [10.5, 10.5, 30.0], "elements": "Si Si Si O O Si O Si O O O O O Si O Si O Si O O O Si O O Si O O O O O Si Si Si O Si Si O Si O O O O Si O Si O O O O O Si Si O O O Si Si O O O Si O O Si O O O O O O O O Hf O O O Hf O O O O O O O O O O O Hf Hf O O O O Hf O Hf Hf Hf Hf Hf O O O O Hf O Hf O Hf Hf O O O O Hf O O Hf O Hf Hf Hf O O Hf Hf O Hf Hf O O O O Hf O O O O O O O O O O O O P P O O O Nb O O O Nb O O O O O P O O O P P O O P O", "tags": "1000001001111010101000100000111111001100000110100011111111101111011010001222122122122221111112211121212112121222112111222112211122122121112212211111111111111111111111111111", "positions_angstrom": [[4.379, 6.283, 11.816], [4.351, 6.326, 8.772], [2.448, 8.462, 7.923], [2.838, 4.144, 6.083], [7.627, 9.33, 5.225], [5.653, 1.527, 7.672], [5.234, 0.713, 8.981], [7.677, 0.293, 5.919], [6.146, 0.677, 6.353], [0.456, 4.282, 12.826], [7.776, 1.587, 15.694], [3.866, 6.339, 10.283], [3.721, 7.572, 12.527], [7.079, 5.138, 6.025], [7.36, 9.828, 11.044], [1.261, 4.443, 6.332], [2.216, 4.081, 10.303], [0.442, 7.311, 6.273], [4.434, 9.225, 10.585], [1.574, 8.473, 6.539], [0.241, 3.421, 5.531], [9.214, 2.897, 5.848], [8.594, 5.188, 12.066], [8.537, 1.519, 5.189], [8.112, 7.9, 5.855], [5.745, 7.101, 8.613], [7.882, 7.853, 7.476], [10.353, 6.924, 7.724], [10.156, 3.826, 10.309], [9.65, 10.244, 11.85], [0.102, 7.553, 9.225], [8.871, 9.984, 10.45], [7.587, 6.374, 11.593], [0.513, 6.188, 10.016], [7.291, 6.694, 8.465], [4.309, 4.074, 6.761], [5.578, 9.218, 12.912], [7.163, 9.225, 12.573], [3.362, 9.729, 8.271], [4.557, 2.524, 7.074], [8.149, 4.062, 5.464], [8.451, 0.153, 7.337], [8.473, 1.536, 8.206], [9.499, 8.633, 9.775], [4.004, 10.381, 9.56], [7.405, 5.312, 7.617], [1.439, 8.455, 9.183], [3.285, 7.091, 7.837], [7.002, 2.208, 8.275], [9.685, 7.836, 5.421], [4.169, 9.079, 12.18], [9.623, 3.964, 11.842], [7.88, 6.531, 9.963], [3.672, 4.968, 12.426], [9.18, 2.454, 12.304], [10.108, 1.148, 12.469], [2.594, 1.061, 11.823], [8.992, 0.887, 9.612], [1.04, 1.385, 11.828], [4.376, 4.826, 8.196], [3.324, 3.762, 11.424], [5.987, 6.105, 11.795], [3.194, 2.458, 12.345], [0.856, 4.639, 9.576], [0.984, 4.418, 7.952], [2.985, 0.897, 10.264], [3.088, 10.216, 12.589], [9.368, 2.627, 7.446], [7.583, 10.037, 13.942], [7.318, 6.586, 5.291], [1.026, 5.926, 5.695], [5.529, 4.662, 5.836], [3.402, 9.975, 20.366], [4.12, 6.636, 22.433], [6.607, 1.389, 24.192], [4.12, 10.135, 22.435], [9.52, 3.408, 19.923], [6.649, 6.636, 22.235], [1.402, 6.632, 22.256], [7.964, 4.546, 20.263], [6.606, 4.887, 24.19], [3.807, 1.382, 24.253], [9.849, 1.512, 20.63], [9.046, 8.383, 24.256], [1.361, 4.882, 24.212], [6.607, 8.392, 24.185], [9.376, 3.129, 22.441], [7.727, 4.706, 16.703], [8.902, 10.142, 20.274], [0.537, 7.318, 16.226], [4.885, 8.33, 20.534], [6.658, 8.938, 16.42], [7.129, 0.932, 20.034], [6.648, 10.142, 22.231], [2.658, 6.633, 23.836], [9.479, 10.396, 18.454], [4.174, 6.641, 19.637], [8.855, 3.127, 16.564], [10.494, 1.38, 22.736], [0.851, 10.244, 17.939], [7.899, 10.134, 23.82], [2.459, 7.495, 19.892], [1.403, 10.134, 22.255], [2.517, 3.439, 19.055], [0.334, 1.272, 16.406], [2.658, 3.131, 23.835], [0.772, 8.294, 17.97], [10.491, 4.88, 22.738], [7.503, 8.728, 19.839], [7.899, 6.633, 23.822], [2.658, 10.133, 23.836], [9.376, 10.131, 22.439], [10.23, 8.496, 20.635], [1.769, 10.635, 19.546], [6.651, 3.132, 22.233], [4.105, 3.09, 20.062], [10.685, 4.943, 20.509], [4.158, 1.304, 20.799], [7.899, 3.13, 23.822], [3.806, 8.383, 24.252], [5.238, 4.885, 22.716], [1.845, 4.073, 17.327], [7.65, 6.497, 20.137], [1.404, 3.127, 22.254], [4.122, 3.134, 22.437], [0.504, 6.878, 19.63], [5.996, 8.952, 18.512], [4.755, 4.927, 20.558], [5.237, 8.387, 22.714], [5.239, 1.385, 22.716], [4.566, 10.195, 18.86], [1.362, 8.384, 24.213], [9.045, 4.88, 24.254], [9.024, 7.324, 16.22], [10.492, 8.383, 22.738], [9.148, 6.662, 18.984], [6.192, 6.761, 18.806], [0.358, 6.137, 14.496], [1.363, 1.384, 24.213], [9.049, 1.379, 24.254], [2.794, 10.545, 16.947], [9.376, 6.632, 22.444], [3.805, 4.884, 24.251], [2.722, 7.146, 15.871], [2.229, 0.955, 14.763], [7.241, 3.498, 10.612], [7.878, 7.772, 12.371], [6.056, 2.805, 11.086], [3.329, 1.089, 16.017], [8.045, 2.49, 18.374], [3.575, 5.537, 17.652], [5.913, 1.648, 11.96], [6.659, 10.624, 15.568], [9.657, 3.91, 14.881], [4.213, 7.873, 17.784], [7.354, 6.136, 14.359], [7.348, 6.448, 16.026], [10.388, 3.432, 17.912], [5.59, 2.564, 18.785], [0.909, 5.828, 17.534], [10.326, 0.868, 14.056], [6.62, 0.523, 17.664], [3.924, 6.774, 16.714], [0.698, 9.488, 15.5], [4.736, 0.706, 15.423], [1.588, 4.074, 15.175], [0.417, 4.631, 14.373], [0.77, 0.471, 15.185], [5.212, 6.507, 15.953], [4.755, 3.468, 10.577], [6.804, 1.636, 18.746], [3.262, 2.506, 16.498]]}, "notes_on_the_results": {"note": "This is one small cell. Its step scatters from cell to cell by 0.6 to 1.2 V, depending on the layer, so only the mean of many is a prediction. A state's shares are as the DFT code divides it among the atoms, and another division would give other shares. In 30 of the 114 cells in the mean, cutting 3 bonds or fewer would part the two films. The other 84 have a mean shift of −0.62 ± 0.10 V."}, "run_times": ["melt and quench of 2 cells with the learned potential PET-MAD, 64 runs (172 atoms): 2,128 to 6,033 s each on 4 vCPUs (AMD EPYC, Intel Xeon).", "r²SCAN relaxation, 127 runs (172 atoms): 105 to 955 s each on 16 vCPUs (AMD EPYC, Intel Xeon).", "HSE06 single point, 3 runs (172 atoms): 422 to 523 s each on 16 vCPUs (AMD EPYC, Intel Xeon)."]}